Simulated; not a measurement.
{"material": "amorphous Si₆₅N₁₈C₁₇ at 2.502 g/cm³", "nominal_atomic_percent": {"C": 17.0, "N": 18.0, "Si": 65.0}, "how_its_cells_were_made": "Learned potentials (NEPs) cooled 6 melts of about 100 atoms (starting temperature 3300 to 3700 K) at 7.3 to 31 K/ps, at the stated density. Of several coolings of each, the amorphous one of lowest energy was annealed by the learned potential PET-MAD. The amorphous ones were 1 from NEP89 and 5 from the NEP fitted to PBEsol. VASP, in r²SCAN+rVV10 without spin, then relaxed each glass's atoms at 0 K. Springs hindered gas molecules from forming while it was hot. The density is an input. So fast a quench leaves far more dangling bonds than a real film has, and the composition may really crystallise or unmix.", "cell": "Number 6 of 6. One cell's values scatter about the glass's.", "atoms_in_the_cell": {"C": 17, "N": 18, "Si": 65}, "structure": {"method": "A learned potential's quench, last relaxed in r²SCAN+rVV10 by our DFT code.", "cubic_cell_side_angstrom": 11.484, "positions_angstrom": {"C": [[0.11, 10.43, 10.85], [1.77, 11.42, 1.95], [1.14, 0.39, 4.48], [11.22, 7.51, 9.36], [2.78, 0.28, 10.47], [5.88, 0.11, 9.44], [9.59, 10.3, 1.92], [6.33, 6.7, 9.95], [4.72, 9.2, 10.12], [3.32, 9.36, 3.47], [4.7, 11.11, 1.12], [4.81, 7.77, 1.21], [0.23, 8.81, 3.6], [4.17, 0.89, 3.9], [1.87, 6.75, 5.0], [7.12, 2.51, 4.87], [9.82, 9.98, 5.6]], "N": [[8.68, 8.3, 4.04], [7.36, 8.78, 0.16], [11.39, 7.92, 0.74], [3.55, 5.02, 0.7], [0.71, 5.24, 11.3], [2.6, 4.3, 3.52], [4.37, 6.46, 3.61], [2.04, 9.09, 9.02], [2.14, 7.11, 2.21], [2.63, 9.36, 0.39], [3.25, 2.39, 1.51], [2.46, 6.96, 10.87], [10.67, 7.32, 6.22], [6.76, 1.24, 2.6], [5.17, 4.59, 5.41], [1.12, 9.28, 6.36], [5.25, 3.78, 2.8], [11.05, 10.43, 8.34]], "Si": [[4.7, 10.37, 4.42], [2.77, 6.56, 6.64], [8.75, 8.24, 10.63], [1.45, 4.84, 7.61], [7.27, 7.96, 8.72], [8.44, 3.05, 8.2], [6.91, 4.4, 5.0], [1.17, 5.06, 4.3], [5.82, 8.08, 11.15], [3.39, 0.75, 7.24], [1.89, 3.2, 2.29], [3.9, 9.42, 1.6], [5.21, 5.44, 8.91], [1.58, 10.26, 3.47], [9.97, 9.48, 3.66], [9.05, 0.21, 5.5], [0.47, 6.91, 10.92], [1.73, 10.84, 0.19], [8.08, 5.97, 10.46], [6.22, 3.41, 8.96], [5.05, 5.92, 6.6], [4.45, 11.05, 10.67], [4.21, 4.76, 3.92], [2.4, 5.1, 10.81], [6.24, 2.99, 11.22], [5.51, 1.38, 8.03], [7.05, 8.74, 3.51], [6.87, 4.89, 2.64], [6.49, 0.11, 1.32], [0.55, 8.0, 5.31], [7.45, 1.62, 6.56], [10.71, 5.44, 2.99], [3.0, 8.6, 10.35], [11.19, 0.26, 9.51], [4.32, 10.12, 6.79], [2.68, 1.36, 5.1], [11.33, 10.46, 6.66], [3.5, 0.75, 2.06], [5.67, 2.05, 3.67], [0.41, 7.38, 2.32], [3.04, 3.88, 9.06], [8.93, 5.34, 8.28], [7.12, 0.84, 10.67], [8.19, 1.35, 3.64], [2.97, 7.48, 3.69], [10.46, 9.39, 0.4], [11.37, 1.11, 5.76], [2.48, 8.82, 7.36], [3.28, 6.71, 1.02], [7.51, 6.6, 6.71], [0.7, 1.19, 2.84], [0.14, 4.25, 1.14], [0.32, 9.25, 9.34], [9.94, 0.85, 2.09], [8.0, 4.2, 0.66], [5.75, 9.82, 8.67], [1.16, 3.22, 5.85], [9.87, 2.7, 0.51], [2.06, 1.23, 9.17], [10.97, 6.48, 7.83], [9.16, 8.12, 5.75], [4.43, 3.58, 1.14], [5.73, 7.0, 2.67], [9.28, 1.66, 9.94], [7.74, 9.77, 1.57]]}}, "density": {"method": "It's an input.", "g_per_cm3": 2.5}, "pressure": {"method": "The static pressure at that density, in r²SCAN+rVV10 by our DFT code.", "known_error": "It was within 1.5 GPa of VASP's in 19 films. It depends on the quench, and isn't a prediction of a deposited film's stress.", "gpa": -3.6}, "thermal_conductivity": {"method": "Calculated by the harmonic theory of Allen and Feldman, in r²SCAN+rVV10 without spin, by our plane-wave PAW DFT code. That relaxed the cell's atoms again at its volume, to 0.003 eV/Å, and found its force constants by perturbation theory, at 500 eV and the k-point (¼, ¼, ¼). They were interpolated to 4×4×4 wavevectors. The long-ranged forces of the Born charges are left out in this cell, where the filled and empty levels at that k-point, which may be a defect's, lie within 0.5 eV, and the levels there are smeared by 0.05 eV. A mode's diffusivity sums its couplings to the others by the heat flux, and we gave that sum's delta function a Gaussian's standard deviation of 1.4 meV, which is four spacings of the lower half of the modes. The modes have Bose–Einstein statistics, and the structure is frozen at every temperature. Anharmonicity, the long free paths of sound waves, any electrons' heat and a film's interfaces are left out.", "known_error": "It failed its check, and can read far too low. For 17 films of silicon nitride, silicon and carbon at room temperature, it gave a median 0.7 of the measured value, and 0.4 to 1.0 for eight in ten. It told them apart no better than one constant does. Hydrogenated silicon came out at a third of the measured value, and a bulk diamond-like carbon at under a tenth. Three carbon films read 0.8 to 1.5 at room temperature, and 0.4 to 0.9 at 100 K.", "cautions": ["Some of these results are doubtful; see the notes after them."], "at_300_k_w_per_m_k": 0.804, "along_x_y_and_z_at_300_k_w_per_m_k": [0.733, 0.818, 0.862], "by_temperature_w_per_m_k": {"100 K": 0.392, "150 K": 0.569, "200 K": 0.682, "250 K": 0.755, "300 K": 0.804, "400 K": 0.861, "500 K": 0.891, "600 K": 0.909}, "notes_on_the_results": {"cautions": ["In this cell, halving or doubling the Gaussian changes the value at 100 K by 16%."]}}, "run_times": ["r²SCAN+rVV10 relaxation, perturbation theory and Allen–Feldman sums in our DFT code (100 atoms): 581 s on 16 vCPUs (AMD EPYC)."]}